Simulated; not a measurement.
{"capacitor": "A film of polar (Pca2₁) ZrO₂ (001), 8 cation planes thick, at the polar bulk's lattice, between VO₂-ended SrVO₃(001) electrodes", "model": "It's a periodic stack at 0 K, which starts as one domain with abrupt, coherent interfaces, though the search may move their outermost anions. One slab of the electrode joins the film's top to the next image's bottom, which shorts the capacitor. The cell's area is 26.7 Å², each plane has 2 of the film's cations, and the electrodes are strained onto it. Unless a change is named, the film starts stoichiometric, with each face ending in half of a plane of O, one for each outermost cation. Polarisation is counted from the cubic fluorite's, with every O kept between its two planes of cations.", "method": "Plane-wave PAW DFT in VASP 6.6.1 at 520 eV, with 6 irreducible k-points, Gaussian smearing of 0.15 eV and no spin. For each face the learned potential PET-MAD proposed structures, from a basin-hopping search of the registry and the outermost atoms' places, at one orientation of the electrode. Where it found several low ones, they were ranked by three DFT steps each, in a film of 6 cation planes whose middle was held as in the bulk. The whole stack's atoms and its third cell vector were then relaxed in r²SCAN+rVV10, with PET-MAD proposing the steps. Every other method is a single point on that structure. A barrier is the distance from the Fermi level to the film's band edge, extrapolated to its outermost cations along the straight line of the electrostatic potential at its middle's atoms, whose slope is the field. In a polar (001) fluorite that line is fitted with a tail from each face, which falls to 31% a plane, so its field is the one that the middle would have without the faces' distortions. r²SCAN+rVV10's edges are those of a crystal that repeats the film's middle, on a Γ-centred mesh and without spin–orbit coupling. Each other method's edges are those, moved by its difference from r²SCAN+rVV10 in the bulk. r²SCAN+rVV10, PBEsol, LDA and RPBE, whose gaps are too small, are each self-consistent in the whole stack. The values with HSE06's edges keep r²SCAN+rVV10's potential and Fermi level in the stack. Here HSE06 is also self-consistent in the whole stack, electrode included, on a coarser mesh of 2 irreducible k-points. Its difference from r²SCAN+rVV10 on that mesh is added to r²SCAN+rVV10's values on the usual one. A hybrid isn't reliable in metals, so neither HSE06 value is a reference for the other. As a second code, Quantum ESPRESSO 7.5 repeats PBEsol on the same structure and k-points, with PseudoDojo's norm-conserving pseudopotentials at 84 Ry.", "known_errors": "These ideal interfaces miss our marks against measured ones, which are rough, oxidised and full of defects. Our 52 barriers with HSE06's edges are a mean of 0.6 eV (28%) off, counting three that we couldn't calculate as wholly wrong, and their changes between electrodes 0.47 eV (94%), with 71% of signs right. In GaN the Fermi level always came out too near the valence band, by up to 1.2 eV. In our own tests, HSE06 in the whole stack differed from its edges alone by a mean of 0.15 eV, and by up to 0.7 (25%). An electrode twice as thick moved two stacks' barriers by up to 0.07 eV (3%), and Quantum ESPRESSO matched VASP's PBEsol barriers to a mean of 0.01 eV (under 1%). Faces of nearly the same energy can have very different barriers, and the search can miss a lower one. Between HfO₂, Hf₀.₅Zr₀.₅O₂ and ZrO₂ on one electrode, beyond the usual shift between those films, 30% of the barriers differed by over 0.25 eV (14% of their mean), and the worst by 2.5 eV, which can reverse the change on switching. So such a difference may come from the face that was found, and not from the film or electrode.", "numerical_checks": "The relaxation took 6 DFT points, and left a largest force of 0.043 eV/Å. With the faces' tails fitted, r²SCAN+rVV10's voltage across the film, as the top's barrier less the bottom's, is 1.38 V, where a plain line gives 1.08. A single point with spin ended with moments of up to 1.30 µB, on V, and an energy 1.578 eV a cell lower. A finer k-mesh moves PBEsol's barriers by up to 0.012 eV (0.3% of its gap), and the voltage across the film from 1.365 to 1.378 V (by 1%). Spin moves r²SCAN+rVV10's barriers by up to 0.802 eV (18.3% of its gap), and the voltage across the film from 1.376 to 1.122 V (by 18%).", "doubts": ["The electrode is strained by up to 6.3%."], "the_film's_bulk": {"lattice": "stress-free", "atoms_in_its_cell": 12, "that_cell's_r²SCAN+rVV10_edges_A": [5.269, 5.059, 5.081], "angles_deg": [90.0, 90.0, 90.0], "gaps_eV": {"r²SCAN+rVV10": 4.39, "PBEsol": 3.83, "LDA": 3.79, "RPBE": 3.93, "TASK": 5.1, "HSE06": 5.53}, "the_polar_phase's_r²SCAN+rVV10_polarisation_across_the_film_uC_per_cm2": 54.3, "its_PBEsol_optical_permittivity": 5.43}, "the_electrodes": {"crystal": "cubic perovskite SrVO₃", "face": "VO₂-ended SrVO₃(001)", "r²SCAN+rVV10_bulk_a_b_c_A": [3.82, 3.82, 3.82], "principal_strains_to_fit_the_film_percent": [-2.5, -6.3], "atomic_planes": 7, "atoms_in_its_first_plane": {"O": 4, "V": 2}}, "outcome_polarised_upwards": "It stays polar, with 126% of the bulk's polarisation across its middle.", "barriers_at_the_bottom_and_top_eV": {"HSE06's edges on r²SCAN+rVV10's line-up": {"for_electrons": [1.65, 3.02], "for_holes": [3.92, 2.54]}, "r²SCAN+rVV10": {"for_electrons": [1.24, 2.62], "for_holes": [3.19, 1.81]}, "PBEsol": {"for_electrons": [0.94, 2.31], "for_holes": [2.92, 1.56]}, "LDA": {"for_electrons": [0.94, 2.31], "for_holes": [2.89, 1.52]}, "RPBE": {"for_electrons": [1.03, 2.37], "for_holes": [2.93, 1.59]}, "HSE06 in the whole stack": {"for_electrons": [2.05, 3.11], "for_holes": [3.51, 2.45]}, "PBEsol in Quantum ESPRESSO": {"for_electrons": [0.91, 2.29], "for_holes": [2.96, 1.57]}}, "upward_field_in_the_film_MV_per_cm": {"r²SCAN+rVV10": 7.8, "PBEsol": 7.8, "LDA": 7.8, "RPBE": 7.6, "HSE06 in the whole stack": 6.0, "PBEsol in Quantum ESPRESSO": 7.9}, "barriers_on_the_coarser_mesh_eV": {"r²SCAN+rVV10": {"for_electrons": [1.28, 2.68], "for_holes": [3.15, 1.75]}, "HSE06": {"for_electrons": [2.09, 3.17], "for_holes": [3.48, 2.39]}}, "notes_on_the_results": {"doubts": ["In this stack, the bottom electrode's plane 1, counted from the film, rearranged, with atoms 1.2 Å (rms) from its crystal's sites.", "In this stack, the top electrode's plane 1, counted from the film, rearranged, with atoms 0.5 Å (rms) from its crystal's sites.", "In this stack, spin moves r²SCAN+rVV10's barriers by up to 0.802 eV (18.3% of its gap), and the voltage across the film from 1.376 to 1.122 V (by 18%)."]}, "run_times": ["search for an interface's structure with the learned potential PET-MAD, 2 runs (60 atoms): 340 to 484 s each on 32 vCPUs (AMD EPYC, Intel Xeon).", "first relaxation of a capacitor with the learned potential PET-MAD, 6 runs (72 to 84 atoms): 11 to 20 s each on 8 vCPUs (AMD EPYC, Intel Xeon).", "PBEsol single points of a capacitor, and of a crystal that repeats its film's middle, in Quantum ESPRESSO (84 atoms): 1,911 s on 32 vCPUs (Intel Xeon)."]}